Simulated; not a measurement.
{"formula": "Ti4MnPd", "space_group": "P4/mmm", "property": "plasma frequency and Fermi velocity", "method": {"name": "r²SCAN", "program": "The DFT code and BoltzTraP2 26.3.1", "known_error": "In our tests on 28 metals, its plasma frequencies missed the measured ones by 13% in the median and were mostly too high, most of all in the magnets Fe and FeSn, at 1.7 and 2.6 times the measured."}, "notes": ["BoltzTraP2 interpolated the bands from 306 irreducible k-points. The sums over the Fermi surface are at 300 K, without spin–orbit coupling. The plasma frequency is Drude's, unscreened. All electrons are taken to have one mean free path λ, which isn't calculated. Correlations that make electrons heavier are left out.", "These are the figures of the magnetic order that is given, and can change much with that order.", "The remaining notes are on the crystal's structure and ground state.", "r²SCAN can give a metal moments that are too large, or that the real one lacks, and can choose the wrong order."], "values": {"plasma_frequency_eV": 3.66, "rms_fermi_velocity_1e5_m_per_s": 2.71, "resistivity_times_mean_free_path_1e-16_ohm_m2": 10.4, "lowest_plasma_frequency_eV": 1.84, "highest_plasma_frequency_eV": 4.29, "resistivity_times_mean_free_path_along_best_axis_1e-16_ohm_m2": 7.67, "resistivity_times_mean_free_path_along_worst_axis_1e-16_ohm_m2": 36.4}, "structure": {"cell": {"a": 3.124, "c": 9.611}, "sites": [["Ti", "2g", 0, 0, 0.3321], ["Ti", "2h", 0.5, 0.5, 0.1542], ["Mn", "1a", 0, 0, 0], ["Pd", "1d", 0.5, 0.5, 0.5]], "relaxed_in": "r²SCAN", "starting_structure": "a calculated one from the Alexandria database"}, "ground_state": {"method": "r²SCAN", "program": "dft", "energy_above_hull_meV_per_atom": 45, "magnetic_order": "antiferromagnetic"}, "notes_on_the_results": {"notes": ["The plasma frequency is 4.29 eV in the ab plane and 1.84 along c, with a root mean square of 3.66. On their own k-mesh, these sums have 1.09 states per eV and atom at the Fermi level.", "The resistivity times λ is 7.67 × 10⁻¹⁶ Ω m² in the ab plane and 36.4 along c, with a harmonic mean of 10.4."]}, "run_times": {"this_property": ["r²SCAN single point with band energies, 5 runs (12 atoms, 512 k-points, spin-polarised): from 22 s (bands at 63 k-points) to 49 s (bands at 306 k-points) on 16 vCPUs (AMD EPYC), summing to 3.2 min.", "BoltzTraP2, band interpolation and Boltzmann transport, 3 runs (12 atoms): from 10 s (28 bands, 63 irreducible k-points) to 13 s (30 bands, 306 irreducible k-points) on 4 vCPUs, summing to 34 s.", "Together these used 53 vCPU-minutes."]}}